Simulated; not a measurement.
{"formula": "Rb3CaPb2F9", "space_group": "P-3m1", "property": "relaxed structure and formation energy", "method": {"name": "r²SCAN", "program": "dft", "known_error": "On oxides and halides in our tests, it missed measured formation enthalpies by 0.07 eV per atom and volumes by 1% on average. Its competing phases and elements may have used any of our builds. Put on one zero, their energies agreed within 0.13 meV per atom in nine of ten, but about one magnetic run in fifty ended in another state."}, "notes": ["A learned potential took the relaxation's first steps, and DFT finished it. No distortion of lower symmetry was looked for, except any that an order of spins or orbitals brings, so the crystal may be unstable against one.", "The values with spin–orbit coupling rest on a further run, with no atom moved. All the others leave it out. In our tests on four compounds of Pb, formation energies lay 0.12 eV per atom below measured enthalpies on average without the coupling, and 0.03 below with it.", "The hull is built from a list of measured and predicted phases of these elements, in the same method. Most of those were relaxed by a learned potential and then loosely by DFT, which in a few left the potential's cell as it was.", "Without spin–orbit coupling, which lowers free atoms of Tl, Pb, Bi and Po, the cohesive energy is too high.", "A label such as Rb1 counts that element's sites, in the structure's order.", "The formation energy is relative to bcc Rb, fcc Ca, fcc Pb and F₂ molecules.", "Our list of phases has no other structure of this formula, so none was compared.", "Without spin–orbit coupling, the gap in r²SCAN of a halide of Tl or Pb is typically about 10% too narrow.", "With spin–orbit coupling a gap in r²SCAN is usually too narrow, so it needn't be nearer the real one than the gap without."], "values": {"formation_energy_eV_per_atom": -2.996, "energy_above_hull_meV_per_atom": 48, "cohesive_energy_eV_per_atom": 4.19, "band_gap_eV": 4.55, "gap_is_direct": true, "least_direct_gap_eV": 4.55, "density_g_per_cm3": 4.77, "volume_Å3_per_atom": 20.49, "magnetic_order": "none", "formation_energy_with_spin_orbit_eV_per_atom": -2.948, "band_gap_with_spin_orbit_eV": 3.72, "least_direct_gap_with_spin_orbit_eV": 3.72, "dimensions_of_bonding": 3, "is_polar": false, "nearest_neighbours_Å": {"Ca–F": 2.22, "Pb–F": 2.4, "Rb–F": 3.29}, "neighbours": {"Rb1": "12 F (6 at 3.30 and 6 at 3.31 Å) [RbF₁₂ cuboctahedron]", "Rb2": "12 F (3 at 3.29, 6 at 3.31 and 3 at 3.33 Å) [RbF₁₂ cuboctahedron]", "Ca": "6 F at 2.22 Å [CaF₆ octahedron]", "Pb": "6 F at 2.40 Å [PbF₆ octahedron]", "F1": "2 Pb at 2.40 Å (180° apart) and 4 Rb (2 at 3.29 and 2 at 3.31 Å)", "F2": "1 Ca at 2.22 Å, 1 Pb at 2.40 Å and 4 Rb (1 at 3.30, 2 at 3.31 and 1 at 3.33 Å)"}, "shortest_distances_of_other_pairs_Å": {"Rb–Pb": 3.98}, "lowest_mixture_of_other_formulas": [{"formula": "RbPbF3", "space_group": "Pnma", "share_of_atoms": 0.667, "formation_energy_eV_per_atom": -2.706, "structure_is_by_analogy": true}, {"formula": "RbCaF3", "space_group": "Pm-3m", "share_of_atoms": 0.333, "formation_energy_eV_per_atom": -3.72, "structure_is_from": "the Materials Project"}], "energy_above_that_mixture_meV_per_atom": 48}, "structure": {"cell": {"a": 6.623, "c": 8.091}, "sites": [["Rb", "1a", 0, 0, 0], ["Rb", "2d", "1/3", "2/3", 0.3302], ["Ca", "1b", 0, 0, 0.5], ["Pb", "2d", "1/3", "2/3", 0.8217], ["F", "3e", 0.5, 0, 0], ["F", "6i", 0.158, 0.842, 0.6589]], "relaxed_in": "r²SCAN", "before_relaxation": {"source": "a calculated one from the Alexandria database", "space_group": "P-3m1", "cell": {"a": 6.712, "c": 8.197}, "sites": [["Rb", "1a", 0, 0, 0], ["Rb", "2d", "1/3", "2/3", 0.3301], ["Ca", "1b", 0, 0, 0.5], ["Pb", "2d", "1/3", "2/3", 0.8221], ["F", "3e", 0.5, 0, 0], ["F", "6i", 0.1584, 0.8416, 0.6589]]}}, "notes_on_the_results": {"notes": ["Through its 6 F, Ca shares corners with 6 Pb. Through its 6 F, Pb shares corners with 3 Ca and 3 Pb (Pb–F–Pb 180°). That count leaves out Rb.", "No moments survive from a start with parallel spins.", "The band gap is direct, at Γ."]}, "run_times": {"relaxation_and_ground_state": ["The learned potential PET-MAD, first guess at the structure, which DFT may not use (15 atoms): 10 s on 4 vCPUs (Intel Xeon).", "r²SCAN single point, 3 runs (15 atoms): from 13 s (18 k-points) to 21 s (36 k-points, spin-polarised) on 4 vCPUs (Intel Xeon), summing to 50 s.", "r²SCAN relaxation (15 atoms, 36 k-points, 4 steps): 10 s on 4 vCPUs (Intel Xeon).", "r²SCAN single point with band energies (15 atoms, 36 k-points, bands at 46 k-points): 9 s on 16 vCPUs (Intel Xeon).", "r²SCAN single point with band energies (15 atoms, 36 k-points, bands at 16 k-points): 12 s on 4 vCPUs (Intel Xeon).", "r²SCAN+SOC single point with band energies, 2 runs (15 atoms, 18 k-points): 11 s (bands at 10 k-points) and 15 s (with a search for the band edges over many further k-points) on 16 vCPUs (Intel Xeon).", "Together these used 15 vCPU-minutes."]}}